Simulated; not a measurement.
{"formula": "InAl3As4", "space_group": "P-43m", "property": "vacancy", "of": {"defect": "Al vacancy", "charge": 0}, "method": {"name": "r²SCAN supercell, relaxed in a fixed cell", "program": "dft", "known_error": "In 25 pure metals the vacancy's energy was 0.3 eV from the measured one on average and up to 1.1 eV off, and five vacancies other than O's in compounds with a gap were 0.2 to 1.1 eV too low; no alloy or metallic compound was checked, and of magnetic compounds only two oxides, whose O vacancies were 0.3 and 0.9 eV too high."}, "notes": ["It is in a supercell of 64 atoms that repeats every 11.6 Å.", "In the compound the chemical potential of Al is at most its element's, and wherever it is lower, the vacancy costs less by as much.", "Only the neutral defect was calculated, though in a crystal with a gap a charged one may cost less.", "The remaining notes are on the crystal's structure and ground state.", "The gap in r²SCAN is typically 20 to 30% too narrow, by our tests."], "caution": "Some of these results are doubtful; see the notes after them.", "values": {"formation_energy_with_its_atom_put_in_its_element_eV": 4.63, "the_same_with_no_atom_moved_eV": 4.87, "element_as": "fcc Al (space group Fm-3m)", "change_of_net_moment_muB": null}, "structure": {"cell": {"a": 5.78}, "sites": [["In", "1a", 0, 0, 0], ["Al", "3c", 0, 0.5, 0.5], ["As", "4e", 0.2606, 0.2606, 0.2606]], "relaxed_in": "r²SCAN", "starting_structure": "an ordered model of a disordered alloy, made by putting other elements into a structure from the Materials Project or the Crystallography Open Database and relaxing it with the learned potential PET-OMat"}, "ground_state": {"method": "r²SCAN", "program": "dft", "energy_above_hull_meV_per_atom": 11, "magnetic_order": "none"}, "notes_on_the_results": {"notes": ["The energy with no atom moved is rough, since it adds the gain by relaxing as found on the relaxation's coarser k-points.", "Relaxing moves the nearest atoms: 4 As by 0.14 Å inwards.", "It has no moment in this cell, where both spins share an odd number of electrons equally, though a lone vacancy would have at least one unpaired. The crystal's gap in r²SCAN is 1.88 eV, and the vacancy leaves 3.0 empty states about 0.2 eV above the valence band.", "The final run's finer k-points raised the vacancy's energy by 0.20 eV, which is included. A learned potential (PET-OMat) gave DFT its first guess, and found no other low minimum by pushing the atoms around this vacancy. Two further starting structures for DFT had a new bond between two of the vacancy's anions. Those gave no clearly lower form."]}, "run_times": {"this_property": ["The learned potential PET-OMat, relaxations of a supercell with a vacancy (63 atoms, 1 defect position): 37 s on 16 vCPUs (AMD EPYC).", "r²SCAN relaxation in a fixed cell, 4 runs (4 k-points): from 20 s (64 atoms, 4 steps) to 52 s (63 atoms, 8 steps) on 16 vCPUs (AMD EPYC), summing to 2.3 min.", "r²SCAN single point, 7 runs (63 atoms): from 23 s (3×3×3 k-mesh) to 45 s (4 k-points, spin-polarised) on 16 vCPUs (AMD EPYC), summing to 4.1 min.", "r²SCAN single point, 3 runs: from 8 s (8 atoms, 32 k-points) to 43 s (63 atoms, 4 k-points) on 4 vCPUs, summing to 61 s.", "Together these used 1.9 vCPU-hours.", "Its runs, timed or not, include those on the perfect crystal, but not any shared ones behind its element's energy."]}}